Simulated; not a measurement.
{"formula": "NaV2O5", "space_group": "Pmmn", "property": "magnetic order and moments", "units": {"net spin moment": "μB per formula unit", "spin moment of V": "μB"}, "notes": ["An atom's calculated moment is the spin within a sphere whose radius is about 0.4 of its shortest bond. That isn't what is measured: in an ionic crystal it leaves out part of the ion's spin, a tenth in one test. So no difference from a measured moment is worked out.", "The measured volume is a single paper's, mostly at room temperature, and other papers' can differ from it by 1 or 2%.", "A ground state's magnetic order is among collinear orders.", "A ground state's net spin moment is of the spins alone.", "A ground state's spin moment of V is of the spin within an atomic sphere.", "A hybrid's magnetic order is among a few collinear orders from r²SCAN's search.", "The starting structure is a measured one from the Crystallography Open Database, with 16 atoms in the primitive cell.", "The ground states with a U are in r²SCAN+U (U = 1 eV on V) and PBE+U (U = 2.4 eV on V).", "Each ground state has the lowest of a few collinear magnetic orders, which needn't be the real crystal's.", "A method without structure_from relaxed the crystal itself. Its time sums all of its runs on this crystal, with any search of magnetic orders. A method with structure_from starts from that ground state, whose runs its time leaves out, and so does one with relaxed_again_from, which then relaxes the crystal by its own method. Runs on elements and free atoms, which many crystals share, are mostly left out too. Machines differ, so like runs' times can differ severalfold. K-points are counted before symmetry."], "calculated": {"the local density approximation": [{"method": "LDA", "program": "dft", "values": {"magnetic order": "none", "net spin moment": 0.0, "spin moment of V": 0.0}, "volume_above_measured_percent": -8.8, "vCPU_hours": 1.4, "longest_run": "LDA relaxation (16 atoms, 216 k-points, spin-polarised, 9 steps): 2.3 min on 16 vCPUs (AMD EPYC)"}], "GGAs": [{"method": "BLYP", "program": "dft", "qualified_as": {"net spin moment": "in its own antiferromagnetic order"}, "values": {"magnetic order": "antiferromagnetic", "net spin moment": 0.0, "spin moment of V": 0.32}, "volume_above_measured_percent": 10.3, "vCPU_hours": 3.1, "longest_run": "BLYP relaxation (32 atoms, 48 k-points, spin-polarised, 5 steps): 1.9 min on 16 vCPUs (AMD EPYC)"}, {"method": "PBE", "program": "dft", "qualified_as": {"net spin moment": "in its own antiferromagnetic order"}, "values": {"magnetic order": "antiferromagnetic", "net spin moment": 0.0, "spin moment of V": 0.31}, "volume_above_measured_percent": 6.3, "vCPU_hours": 1.6, "longest_run": "PBE single point (16 atoms, 64 k-points, spin-polarised, light settings): 1.9 min on 4 vCPUs (AMD EPYC)"}, {"method": "PBEsol", "program": "dft", "qualified_as": {"net spin moment": "in its own antiferromagnetic order"}, "values": {"magnetic order": "antiferromagnetic", "net spin moment": 0.0, "spin moment of V": 0.28}, "volume_above_measured_percent": -0.5, "vCPU_hours": 2.4, "longest_run": "PBEsol single point with band energies (32 atoms, 108 k-points, bands at 126 k-points, spin-polarised): 83 s on 16 vCPUs (Intel Xeon)"}, {"method": "revPBE", "program": "dft", "qualified_as": {"net spin moment": "in its own antiferromagnetic order"}, "values": {"magnetic order": "antiferromagnetic", "net spin moment": 0.0, "spin moment of V": 0.33}, "volume_above_measured_percent": 12.3, "vCPU_hours": 2.7, "longest_run": "revPBE relaxation (16 atoms, 100 k-points, spin-polarised, 11 steps): 1.9 min on 16 vCPUs (AMD EPYC)"}, {"method": "RPBE", "program": "dft", "qualified_as": {"net spin moment": "in its own antiferromagnetic order"}, "values": {"magnetic order": "antiferromagnetic", "net spin moment": 0.0, "spin moment of V": 0.33}, "volume_above_measured_percent": 13.3, "vCPU_hours": 2.3, "longest_run": "RPBE single point (32 atoms, 32 k-points, spin-polarised, light settings): 97 s on 16 vCPUs (AMD EPYC)"}], "GGAs with dispersion forces": [{"method": "PBE+D3", "program": "dft", "qualified_as": {"net spin moment": "in its own antiferromagnetic order"}, "values": {"magnetic order": "antiferromagnetic", "net spin moment": 0.0, "spin moment of V": 0.3}, "volume_above_measured_percent": -0.9, "vCPU_hours": 2.5, "longest_run": "PBE+D3 single point with band energies (32 atoms, 96 k-points, bands at 125 k-points, spin-polarised): 1.9 min on 16 vCPUs (Intel Xeon)"}, {"method": "revPBE+D3", "program": "dft", "qualified_as": {"net spin moment": "in its own antiferromagnetic order"}, "values": {"magnetic order": "antiferromagnetic", "net spin moment": 0.0, "spin moment of V": 0.31}, "volume_above_measured_percent": -1.7, "vCPU_hours": 2.4, "longest_run": "revPBE+D3 single point (16 atoms, 72 k-points, spin-polarised, light settings): 2.2 min on 4 vCPUs (AMD EPYC)"}], "meta-GGAs": [{"method": "r²SCAN", "program": "dft", "qualified_as": {"net spin moment": "in its own antiferromagnetic order"}, "values": {"magnetic order": "antiferromagnetic", "net spin moment": 0.0, "spin moment of V": 0.36}, "volume_above_measured_percent": -1.0, "vCPU_hours": 2.6, "longest_run": "r²SCAN single point with band energies (32 atoms, 108 k-points, bands at 125 k-points, spin-polarised): 2.3 min on 16 vCPUs (Intel Xeon)"}, {"method": "r²SCAN+D3", "program": "dft", "qualified_as": {"net spin moment": "in its own antiferromagnetic order"}, "values": {"magnetic order": "antiferromagnetic", "net spin moment": 0.0, "spin moment of V": 0.35}, "volume_above_measured_percent": -4.0, "vCPU_hours": 2.5, "longest_run": "r²SCAN+D3 single point (16 atoms, 72 k-points, spin-polarised, light settings): 1.9 min on 4 vCPUs (AMD EPYC)"}, {"method": "r²SCAN+D4", "program": "dft", "qualified_as": {"net spin moment": "in its own antiferromagnetic order"}, "values": {"magnetic order": "antiferromagnetic", "net spin moment": 0.0, "spin moment of V": 0.36}, "volume_above_measured_percent": -2.9, "vCPU_hours": 2.8, "longest_run": "r²SCAN+D4 single point (16 atoms, 72 k-points, spin-polarised, light settings): 2.4 min on 4 vCPUs (AMD EPYC)"}, {"method": "r²SCAN+rVV10", "program": "dft", "qualified_as": {"net spin moment": "in its own antiferromagnetic order"}, "values": {"magnetic order": "antiferromagnetic", "net spin moment": 0.0, "spin moment of V": 0.35}, "volume_above_measured_percent": -4.1, "vCPU_hours": 2.6, "longest_run": "r²SCAN+rVV10 single point (16 atoms, 72 k-points, spin-polarised, light settings): 2.2 min on 16 vCPUs (AMD EPYC)"}], "functionals with a Hubbard U": [{"method": "PBE+U", "program": "dft", "qualified_as": {"net spin moment": "in its own antiferromagnetic order"}, "values": {"magnetic order": "antiferromagnetic", "net spin moment": 0.0, "spin moment of V": 0.4}, "volume_above_measured_percent": 7.0, "vCPU_hours": 1.7, "longest_run": "PBE+U single point (16 atoms, 64 k-points, spin-polarised, light settings): 2.5 min on 4 vCPUs (AMD EPYC)"}, {"method": "r²SCAN+U", "program": "dft", "qualified_as": {"net spin moment": "in its own antiferromagnetic order"}, "values": {"magnetic order": "antiferromagnetic", "net spin moment": 0.0, "spin moment of V": 0.39}, "volume_above_measured_percent": -0.7, "vCPU_hours": 2.6, "longest_run": "r²SCAN+U single point with band energies (32 atoms, 108 k-points, bands at 125 k-points, spin-polarised): 2.3 min on 16 vCPUs (Intel Xeon)"}], "hybrid functionals": [{"method": "B3LYP", "program": "dft", "qualified_as": {"net spin moment": "in its own antiferromagnetic order"}, "values": {"magnetic order": "antiferromagnetic", "net spin moment": 0.0, "spin moment of V": 0.38}, "volume_above_measured_percent": 5.6, "vCPU_hours": 24, "longest_run": "B3LYP relaxation (32 atoms, 18 k-points, spin-polarised, 6 steps): 48 min on 16 vCPUs (AMD EPYC)"}, {"method": "HSE06", "program": "dft", "qualified_as": {"net spin moment": "in its own antiferromagnetic order"}, "values": {"magnetic order": "antiferromagnetic", "net spin moment": 0.0, "spin moment of V": 0.39}, "volume_above_measured_percent": 2.4, "vCPU_hours": 22, "longest_run": "HSE06 relaxation (32 atoms, 18 k-points, spin-polarised, 6 steps): 29 min on 16 vCPUs (AMD EPYC)"}, {"method": "HSE06+D3", "program": "dft", "qualified_as": {"net spin moment": "in its own antiferromagnetic order"}, "values": {"magnetic order": "antiferromagnetic", "net spin moment": 0.0, "spin moment of V": 0.39}, "volume_above_measured_percent": -5.2, "vCPU_hours": 25, "longest_run": "HSE06+D3 relaxation (32 atoms, 32 k-points, spin-polarised, 5 steps): 19 min on 32 vCPUs (Intel Xeon)"}, {"method": "HSEsol", "program": "dft", "qualified_as": {"net spin moment": "in its own antiferromagnetic order"}, "values": {"magnetic order": "antiferromagnetic", "net spin moment": 0.0, "spin moment of V": 0.38}, "volume_above_measured_percent": -2.3, "vCPU_hours": 16, "longest_run": "HSEsol relaxation (32 atoms, 18 k-points, spin-polarised, 5 steps): 21 min on 16 vCPUs (Intel Xeon)"}, {"method": "PBE0", "program": "dft", "qualified_as": {"net spin moment": "in its own antiferromagnetic order"}, "values": {"magnetic order": "antiferromagnetic", "net spin moment": 0.0, "spin moment of V": 0.39}, "volume_above_measured_percent": 2.3, "vCPU_hours": 19, "longest_run": "PBE0 relaxation (32 atoms, 18 k-points, spin-polarised, 6 steps): 30 min on 16 vCPUs (Intel Xeon)"}, {"method": "r²SCAN0", "program": "dft", "qualified_as": {"net spin moment": "in its own antiferromagnetic order"}, "values": {"magnetic order": "antiferromagnetic", "net spin moment": 0.0, "spin moment of V": 0.42}, "volume_above_measured_percent": -2.4, "vCPU_hours": 17, "longest_run": "r²SCAN0 relaxation (32 atoms, 18 k-points, spin-polarised, 5 steps): 24 min on 16 vCPUs (Intel Xeon)"}, {"method": "r²SCANh", "program": "dft", "qualified_as": {"net spin moment": "in its own antiferromagnetic order"}, "values": {"magnetic order": "antiferromagnetic", "net spin moment": 0.0, "spin moment of V": 0.38}, "volume_above_measured_percent": -1.6, "vCPU_hours": 16, "longest_run": "r²SCANh relaxation (32 atoms, 18 k-points, spin-polarised, 4 steps): 14 min on 16 vCPUs (AMD EPYC)"}]}}